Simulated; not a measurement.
{"formula": "Fe2AlGe", "space_group": "P4/mmm", "property": "optical response and colour of a metal", "method": {"name": "r²SCAN", "program": "dft", "known_error": "In our tests on 21 metals, its reflectance near 633 nm missed the measured one by 4 percentage points in the median, but by 19 to 28 in copper, TiN and AuAl₂, and in an earlier test by 38 in VN."}, "notes": ["The spectrum is that of independent particles, without local fields or spin–orbit coupling. The free electrons' damping isn't calculated, but taken as 0.1 eV. The transitions between bands are smeared by 0.1 eV, and their lifetimes, which would smooth peaks and dips, are left out.", "A reflectance is a flat surface's at normal incidence, and the colour is that of its mirror reflection in daylight. They and ε are means over polarisations. The film is free-standing and has that mean ε, and the sunlight is AM1.5G. The sphere is far smaller than the wavelength, and a value for a range is a mean over photon energy. The dip is the lowest clear local minimum from 390 to 750 nm, and its place is only rough.", "These are the figures of the magnetic order that is given, and can change much with that order. The plasma energy and colour can be far off if the moments are false. Its magnetic order, with its orbitals, has less symmetry than the structure, and so adds to any difference between polarisations. Domains, or warmth, would average that part out.", "The lowest plasmon is taken as the first energy at which ε₁ rises through zero with an ε₂ under 2, or under 5 if that zero is sharp. The strongest peak of energy loss can lie far higher. Over 8 eV ε₁ often grazes zero, so the plasmon can be many eV wide, and another zero could have counted. Its energy hasn't been tested against measurement.", "The remaining notes are on the crystal's structure and ground state.", "r²SCAN puts the magnetic metals Cr, Fe and Co too low in energy beside many of their compounds, so one that has been made can seem unstable, most of all where that element is among its competing phases.", "r²SCAN can give a metal moments that are too large, or that the real one lacks, and can choose the wrong order."], "caution": "The crystal's structure or ground state is in some doubt; see the notes after the results.", "structure": {"cell": {"a": 2.906, "c": 5.817}, "sites": [["Fe", "2g", 0, 0, 0.2598], ["Al", "1c", 0.5, 0.5, 0], ["Ge", "1d", 0.5, 0.5, 0.5]], "relaxed_in": "r²SCAN", "starting_structure": "a calculated one from the Alexandria database"}, "values": {"unscreened_plasma_energy_of_free_electrons_eV": 4.19, "polarisation_of_plasmon_and_onset": "across c", "lowest_plasmon_eV": 20.28, "interband_onset_eV": null, "reflectance_percent": {"450 nm": 45, "550 nm": 44, "633 nm": 49, "650 nm": 49}, "permittivity_at_633_nm": {"ε1": 2.3, "ε2": 17}, "dip_in_reflectance": {"wavelength_nm": 520, "reflectance_percent": 42}, "interband_ε2": {"0.5 eV": 26, "0.75 eV": 23, "1 eV": 21, "1.25 eV": 20, "1.5 eV": 21, "2 eV": 16, "3 eV": 14, "5 eV": 10}, "colour_CIELAB": {"L*": 73, "a*": 5, "b*": 0, "C*": 5}, "sunlight_absorbed_by_an_opaque_piece_percent": 48, "daylight_through_a_10_nm_film_percent": 31, "width_of_hyperbolic_range_eV": null, "absorption_of_a_small_sphere_in_water_um2_per_um3": {"400 to 700 nm": 14, "700 to 1350 nm": 5.9}, "mean_interband_ε2_from_800_to_2500_nm": 21}, "ground_state": {"method": "r²SCAN", "program": "dft", "energy_above_hull_meV_per_atom": 191, "magnetic_order": "antiferromagnetic"}, "notes_on_the_results": {"notes": ["The free electrons' plasma energy is 4.19 eV (4.6 across c and 3.3 along c). The plasmon is given for light polarised across c, where the crystal conducts best. That polarisation's ε₁ first rises through zero at 1.40 eV, but with an ε₂ of 19 that is too damped to count as a plasmon. The lowest zero that is sharp, or has little loss, is the plasmon at 20.28 eV.", "Up to 8 eV, the mean ε₂ of the transitions between bands has a local peak of 14 at 6.4 eV. For light polarised across c, the ε₂ of the transitions between bands is already over 1 at 0.3 eV, the lowest energy that is looked at, so no onset is given. A clear window, in which it stays under 1 just above the plasmon, is looked for only where the plasmon lies under 5 eV.", "At 633 nm, depending on the polarisation, it reflects 46% across c and 53% along c, a contrast of 7 points.", "The absorption of a small sphere of it in water has no strong, clear peak between 0.5 and 5 eV, but rises to 36 μm² per μm³ by 5 eV. The sphere's plasmon needs ε₁ near −3.5 and a small ε₂.", "From 0.76 eV to 1.82 eV, ε₁ is negative for one polarisation and positive for another, and that is the widest of several such stretches. But to count as hyperbolic it has to be larger in size than ε₂ in both, and no such range is 0.05 eV wide. Within that stretch it comes nearest at 1.16 eV, where ε is −4.6 + 22i across c and 15 + 20i along c.", "The order of its spins splits polarisations that the structure makes alike, so its contrast between polarisations and any hyperbolic range may owe something to that order, and aren't given as values.", "The remaining notes are on the crystal's structure and ground state.", "In its magnetic order, a distortion strains the crystal by up to 1.3%, which is averaged out in the structure that is given."]}, "run_times": {"this_property": ["r²SCAN single point with independent-particle optics (8 atoms, 2,304 k-points, 576-point k-mesh for the optics, 103 bands, k·p interpolation between the k-points, spin-polarised): 79 s on 16 vCPUs (AMD EPYC)."]}}